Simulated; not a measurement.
{"formula": "C2H4O2", "space_group": "Pna2_1", "property": "relaxed structure and formation energy", "method": {"name": "r²SCAN+rVV10", "program": "dft", "known_error": "On molecular and organic crystals with hydrogen in our tests, none with a Hubbard U, it put 14 formation energies 0.1 eV per atom below their measured enthalpies, and made volumes 5% too small, on average. Its competing phases and elements may have used any of our builds. Put on one zero, their energies agreed within 0.13 meV per atom in nine of ten, but about one magnetic run in fifty ended in another state."}, "notes": ["The hull is built from a list of measured and predicted phases of these elements, in the same method. Most of those were relaxed by a learned potential and then loosely by DFT, which in a few left the potential's cell as it was.", "The formation energy leaves out zero-point energy, which matters with so much hydrogen.", "The cohesive energy is relative to free atoms, and not to free molecules.", "An organic compound can lie far above the hull and still keep, since its bonds change only over high barriers.", "The groups are judged by their atoms' distances, and leave out bonds to metals.", "A label such as C1 counts that element's sites, in the structure's order.", "The formation energy is relative to graphite, H₂ molecules and O₂ molecules.", "In a crystal of molecules, the gap in r²SCAN+rVV10 was typically 35 to 45% narrower than by G₀W₀ in our tests."], "values": {"formation_energy_eV_per_atom": -0.691, "energy_above_hull_meV_per_atom": 109, "cohesive_energy_eV_per_atom": 4.5, "band_gap_eV": 5.7, "gap_is_direct": true, "least_direct_gap_eV": 5.7, "density_g_per_cm3": 1.43, "volume_Å3_per_atom": 8.72, "magnetic_order": "none", "covalent_groups_of_non_metals_per_formula_unit": {"C2H4O2": 1}, "dimensions_of_bonding": 0, "is_polar": true, "nearest_neighbours_Å": {"H–O": 1.01, "C–H": 1.09, "C–O": 1.23}, "neighbours": {"C1": "3 H at 1.09 Å and 1 C at 1.49 Å", "C2": "2 O at 1.23 and 1.32 Å (121° apart) and 1 C at 1.49 Å", "H1, H2 and H3": "1 C at 1.09 Å", "H4": "1 O at 1.01 Å, facing 1 O at 1.57 Å (O–H···O 168°)", "O1": "1 H at 1.01 Å and 1 C at 1.32 Å", "O2": "1 C at 1.23 Å"}, "lowest_mixture_of_other_formulas": [{"formula": "H2O", "space_group": "R-3", "share_of_atoms": 0.75, "formation_energy_eV_per_atom": -1.067, "structure_is_from": "the Materials Project"}, {"formula": "C", "share_of_atoms": 0.25}], "energy_above_that_mixture_meV_per_atom": 109}, "structure": {"cell": {"a": 13.144, "b": 3.784, "c": 5.61}, "sites": [["C", "4a", 0.0899, 0.1118, 0], ["C", "4a", 0.164, 0.1929, 0.1932], ["H", "4a", 0.0279, -0.0458, 0.0742], ["H", "4a", 0.0562, 0.3556, 0.9333], ["H", "4a", 0.1271, -0.0332, 0.8574], ["H", "4a", 0.1809, 0.4456, 0.4869], ["O", "4a", 0.1263, 0.3891, 0.3654], ["O", "4a", 0.2475, 0.5874, 0.6992]], "relaxed_in": "r²SCAN+rVV10", "before_relaxation": {"source": "a measured one from the Crystallography Open Database", "space_group": "Pna2_1", "cell": {"a": 13.151, "b": 3.923, "c": 5.762}, "sites": [["C", "4a", 0.0893, 0.116, 0], ["C", "4a", 0.1647, 0.202, 0.184], ["H", "4a", 0.035, 0.002, 0.0557], ["H", "4a", 0.058, 0.323, 0.9327], ["H", "4a", 0.123, 0.003, 0.8717], ["H", "4a", 0.177, 0.441, 0.4327], ["O", "4a", 0.1265, 0.3885, 0.3537], ["O", "4a", 0.2469, 0.6109, 0.6835]]}}, "measured": ["Measured at 40 K: a = 13.151 Å, b = 3.923 Å and c = 5.762 Å (Boese et al., Acta Crystallographica C, 1999; COD 2008187). The relaxed volume is 6.1% smaller. In the measured cell, the relaxed fractional coordinates put every atom but H within 0.10 Å of its measured place, and every H within 0.27 Å. A measured place of H is often rough, above all where it was found with X-rays, which hardly see H and put it too near the atom that it is bonded to.", "The measured lattice energy is 73.6 kJ/mol, with the calculated share of vibrations taken off, from the enthalpy of sublimation (assessed by Dolgonos et al., 2019).", "The measured enthalpy of sublimation is 67.7 kJ/mol, at 290 K, by extrapolation from two reported values (assessed by Dolgonos et al., 2019).", "The measured heat of fusion is 1.44 kJ per mole of atoms (quoted by Wikipedia)."], "notes_on_the_results": {"notes": ["DFT reaches this structure both by itself and after a learned potential has taken the relaxation's first steps. No distortion of lower symmetry was looked for, except any that an order of spins or orbitals brings, so the crystal may be unstable against one.", "Its volume ends 6% smaller than in the measured structure from which it began. The calculation leaves out thermal and zero-point expansion.", "The strongest bonds, judged by their lengths, form separate C₂H₄O₂ groups, and the shortest contact between those is H–O at 1.57 Å. Between atoms other than H it is O–O at 2.57 Å.", "Another structure of this formula, a measured one (COD 5000199) in space group P2_12_12_1, made of separate C₃H₆O₃ molecules, lies 41 meV per atom above the crystal.", "No moments survive from a start with parallel spins.", "The band gap is direct, at Γ."]}, "run_times": {"relaxation_and_ground_state": ["The learned potential PET-MAD, first guess at the structure, which DFT may not use (32 atoms): 16 s on 4 vCPUs (Intel Xeon).", "r²SCAN+rVV10 single point, 2 runs (32 atoms, 32 k-points, spin-polarised): 8 to 10 s each on 16 vCPUs (AMD EPYC).", "r²SCAN+rVV10 relaxation, 4 runs (32 atoms): from 9 s (140 k-points, 2 steps) to 21 s (32 k-points, 14 steps) on 16 vCPUs, summing to 53 s.", "r²SCAN+rVV10 single point with band energies, 2 runs (32 atoms, 32 k-points): 6 s (bands at 14 k-points) and 14 s (bands at 80 k-points) on 16 vCPUs (AMD EPYC).", "Together these used 25 vCPU-minutes."]}}